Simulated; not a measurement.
{"formula": "Cu2WTe4", "space_group": "I-42m", "property": "band gap under pressure", "method": {"name": "r²SCAN+rVV10, from cells of slightly less and more volume with the shape and atoms relaxed, at 0 K", "program": "dft", "known_error": "In our tests of r²SCAN on nine mostly stiff crystals without moments, the gap's dE/d ln V was on average 1.0 eV from the measured one and its dE/dP 7 meV per GPa, though a soft crystal's error per GPa can be many times that."}, "notes": ["Its molecules, chains or layers are only weakly bound to one another, so the modulus, and any slope per GPa, is rough.", "The slopes leave out spin–orbit coupling, which can change them.", "The remaining notes are on the crystal's structure and ground state.", "r²SCAN+rVV10 puts Cu's and Ag's filled d levels too high, so such a compound's gap is typically 0.6 to 1.1 eV too narrow, and can close.", "With spin–orbit coupling a gap in r²SCAN+rVV10 is usually too narrow, so it needn't be nearer the real one than the gap without."], "caution": "Some of these results are doubtful; see the notes after them.", "structure": {"cell": {"a": 5.728, "c": 11.866}, "sites": [["Cu", "4c", 0, 0.5, 0], ["W", "2a", 0, 0, 0], ["Te", "8i", 0.2509, 0.2509, 0.1326]], "relaxed_in": "r²SCAN+rVV10", "starting_structure": "a calculated one from the Alexandria database"}, "values": {"gap_slope_with_pressure_meV_per_GPa": null, "gap_slope_with_log_volume_eV": null, "least_direct_gap_slope_with_log_volume_eV": null, "hydrostatic_bulk_modulus_GPa": 24.4}, "ground_state": {"method": "r²SCAN+rVV10", "program": "dft", "energy_above_hull_meV_per_atom": 34, "band_gap_eV": 0.77, "band_gap_with_spin_orbit_eV": 0.63, "magnetic_order": "none"}, "notes_on_the_results": {"notes": ["With 2% less and more volume (steps of 0.02 in ln V), and the shape and atoms relaxed, the pressure changes by +0.53 and −0.45 GPa, which is a bulk modulus of 24.4 GPa. Each 1% of volume changes a by 0.20% and c by 0.60%.", "The r²SCAN+rVV10 gap changes by −49 meV when squeezed and by +23 meV when stretched. Those make no single slope. The squeezed side alone gives a dE/d ln V of 2.47 eV and the stretched side 1.16, and neither counts as a result.", "The least direct gap changes by −40 meV when squeezed and by +16 meV when stretched. Those make no single slope. The squeezed side alone gives a dE/d ln V of 1.99 eV and the stretched side 0.82, and neither counts as a result.", "The remaining notes are on the crystal's structure and ground state.", "An estimate puts this formula's other structure higher. It rests on a stored DFT result in the DFT code's r²SCAN+rVV10."]}, "run_times": {"this_property": ["r²SCAN+rVV10 relaxation in a fixed cell, 5 runs (7 atoms, 200 k-points): from 7 s (1 step) to 12 s (3 steps) on 16 vCPUs (AMD EPYC), summing to 42 s.", "r²SCAN+rVV10 single point with band energies, 3 runs (7 atoms, 147 k-points, bands at 38 k-points): 9 to 17 s each on 4 vCPUs (AMD EPYC), summing to 35 s.", "Together these used 14 vCPU-minutes."]}}